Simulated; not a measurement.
{"formula": "Pd6Cu5Te", "space_group": "Immm", "property": "orbital make-up of the electronic states", "method": {"name": "r²SCAN, with Löwdin's projections of the states", "program": "our DFT code", "known_error": "In our tests on 61 crystals, our DFT code and VASP agreed within 0.05 eV on a centre and 1 point on a share nine times in ten, but another choice of orbitals often changes a share by 10 to 60% of itself, and typically moves a centre by 0.1 eV, or by 0.3 for an early metal's d and 0.7 for a metal's p."}, "notes": ["Our DFT code projects the states on free atoms' orbitals, made orthogonal by Löwdin's method, and our own script averages over energy, so counts and shares are approximate.", "A shell's centre is the mean energy of the middle 80% of its filled states, over all its element's atoms, and its marks are the means around their 10% and 90% points. Its count includes its share of the bonds, so a formally empty shell has one too.", "Energies are from the Fermi level, and states are counted down to −12 eV, or −17 for Te 5s and Te 5p. A shell may have gaps between its marks, so its centre is a mean and needn't be a level. Weight in a distant band can pull a mark far out, and the centre too.", "Densities of states are of both spins, and are converged to about 5%, except beside narrow peaks and in dips. Those at the Fermi level are averaged over about 0.1 eV, so beside a steep edge they take in its tail.", "The rest of the states lies in shells that aren't named, such as most elements' outer s, or in no orbital, as between the atoms. Most metals' empty p shells aren't projected on, so their neighbours' counts and shares take in part of that weight.", "These states are calculated without spin–orbit coupling, which would split Te 5p."], "structure": {"cell": {"a": 4.062, "b": 6.839, "c": 12.179}, "sites": [["Pd", "4g", 0, 0.2351, 0], ["Pd", "8l", 0, 0.2534, 0.3329], ["Cu", "2b", 0, 0.5, 0.5], ["Cu", "4i", 0, 0, 0.1707], ["Cu", "4j", 0.5, 0, 0.3233], ["Te", "2c", 0.5, 0.5, 0]], "relaxed_in": "r²SCAN", "starting_structure": "a calculated one from the Alexandria database"}, "values": {"filled_shells": {"Pd 4d": {"electrons_per_atom": 9.4, "centre_eV": -2.98, "lower_mark_eV": -4.9, "upper_mark_eV": -1.1}, "Cu 3d": {"electrons_per_atom": 9.8, "centre_eV": -2.26, "lower_mark_eV": -3.9, "upper_mark_eV": -1.1}, "Te 5s": {"electrons_per_atom": 1.7, "centre_eV": -12.83, "lower_mark_eV": -13.8, "upper_mark_eV": -3.6}, "Te 5p": {"electrons_per_atom": 4.0, "centre_eV": -5.61, "lower_mark_eV": -7.3, "upper_mark_eV": -1.2}}, "states_at_the_fermi_level_per_eV_per_atom": 0.32, "mean_states_per_eV_per_atom_in_ranges_from_the_fermi_level": {"−1.5 to 0 eV": 1.41, "−0.3 to 0 eV": 0.34, "0 to 0.3 eV": 0.34, "0 to 1.5 eV": 0.3}, "shares_at_the_fermi_level_percent": {"Pd 4d": 40, "Cu 3d": 19, "Te 5p": 14, "Te 5s": 2, "the rest": 25}, "states_at_the_fermi_level_per_eV_per_atom_of_its_element": {"Pd 4d": 0.25, "Cu 3d": 0.14, "Te 5s": 0.069, "Te 5p": 0.55}}, "ground_state": {"method": "r²SCAN", "program": "our DFT code", "energy_above_hull_meV_per_atom": 23, "magnetic_order": "none"}, "notes_on_the_results": {"notes": ["Within 1.5 eV of the Fermi level the density of states, per eV and atom and averaged over about 0.1 eV, is highest (2.97) at −1.40 eV. Within 1.5 eV of the Fermi level it is lowest (0.20) at +1.10 eV."]}, "run_times": {"this_property": ["Our DFT code, r²SCAN single point with density of states (12 atoms, 9×9×9 k-mesh, 17×17×17 k-mesh for the density of states): 84 s on 16 vCPUs (AMD EPYC)."]}}